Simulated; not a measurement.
{"formula": "Ga2O3", "crystal": "β-Ga2O3", "space_group": "C2/m", "property": "how much a point defect lowers the lattice thermal conductivity", "of": {"defect": "Co on Ga's site", "site": "4i (0.3412, 0, 0.1853)", "charge": 0, "unpaired_electrons": 0, "guest's_distance_from_that_site_in_r²SCAN_Å": 0.09, "masses_amu": {"Co": 58.9, "Ga": 69.7}, "1e20_per_cm3_as_percent_of_the_atoms": 0.11}, "series": ["Defects on Ga's site in β-Ga2O3, at a charge of 0, as scatterers of heat", "Co on Ga's site in β-Ga2O3, at each charge, as a scatterer of heat", "Co on Ga's site in different crystals, at a charge of 0, as a scatterer of heat"], "method": {"programs": "VASP 6.6.1 for the forces, phono3py 4.13 for three-phonon scattering and the Boltzmann equation, FourPhonon 1.3 for four-phonon scattering, and our own scripts for the sum over the three lowest branches, isotope scattering (by Tamura's formula), relaxations, force constants and T-matrix", "steps": ["The defect's spin and starting structure were taken from a separate search of ours in VASP, among several structures. By that search's energies in r²SCAN, set against HSE06's band edges, this is its stable charge for Fermi levels from 1.42 to 3.21 eV above the valence-band top, in a gap of 4.2 eV.", "It was relaxed in r²SCAN in supercells of 90 and 160 sites, and from r²SCAN's structure in HSE06 and in PBEsol in 90, each at that method's own lattice constants. Its distances and stretching constants are given for the large supercell in r²SCAN, and for the small one in the other two.", "In each of those, force constants were calculated for the guest and its first neighbours, and for any far-moved or spin-bearing atoms and their neighbours, by moves of ±0.02 Å, with symmetry used for equivalent atoms. In r²SCAN's small supercell that was done for the nearest 16 atoms, out to about the second neighbours, and every method takes the outer ones' part from there. HSE06 and PBEsol take the change from the small supercell to the large one from r²SCAN. Further out, to about 9 Å, the change in the force constants comes from the defect's strain and the pure crystal's third-order constants.", "Each phonon's rate of scattering is the T-matrix's, which holds to all orders for one defect in an endless crystal (after Mingo and others, 2010). It's averaged over the defect's orientations, multiplied by the concentration, and added to the phonon's other rates. A rate that is given for a frequency is a weighted mean over the phonons within about 12% of it, each scaled to it as the fourth power (or within about 20% and as the square, for the pure crystal's). So near a sharp resonance it can be far from the rate at that very frequency. Mass and bonds interfere, so their separate parts don't add up to the whole. A resonance here is a frequency at which one scattering channel's phase shift rises through an odd multiple of π/2, where that channel scatters as strongly as it can. It may be sharp or very broad, and is counted only if the shift goes on by at least 0.1π before it falls back. The shifts are found with the crystal's spectrum smoothed over about 0.2% of its highest frequency, so a resonance that needs a sharper feature of that spectrum, such as a flat band's edge, isn't counted. In 200 tests on coarser grids of frequencies and wavevectors, 96% gave the same result within 3%. In the others the lowest resonance moved by up to 60%, or was found on only one grid.", "The pure crystal was relaxed in each method, at 0 K and with no thermal expansion. HSE06's was relaxed in r²SCAN with the hybrid's change in the forces and stress added, as found in a supercell of 90 atoms.", "Its harmonic force constants come from moving each atom by ±0.02 Å, in r²SCAN in a supercell of 160 atoms. HSE06's and PBEsol's are those, plus the method's own difference from r²SCAN in 90 atoms. Each supercell has one k-point, away from Γ, and a cutoff of 420 eV. The dipoles' long-range part has VASP's Born charges in PBEsol, and the electronic permittivity in r²SCAN from our DFT code. It's multiplied by 1.05 in HSE06 and 0.91 in PBEsol, as fitted to their distant force constants.", "Its third- and fourth-order constants were fitted to the forces in small, randomly shaken supercells, in r²SCAN and in PBEsol. HSE06 has no fit of its own. It takes r²SCAN's, with the third order multiplied by 0.99, the ratio of the two methods' cubic forces in one shaken supercell.", "The conductivity is the lattice's alone, with three-phonon, four-phonon and natural isotope scattering, and is a mean over directions unless one is named. Relaxation times were summed over a mesh of 2,990 wavevectors, except in the three lowest branches, which our own script summed over 6,000 distinct ones that crowd towards Γ. There the three- and four-phonon rates are interpolated, with the three-phonon ones near Γ calculated on meshes two and four times as fine. For longer waves than were calculated, both are taken to fall as the square of the frequency. What the full solution of the Boltzmann equation adds to the relaxation times' result was taken from a mesh of 126 wavevectors, and the tunnelling between branches was added."], "known_error": "This method missed our pass mark against measurements at 300 K. For 11 impurities that give few free carriers, r²SCAN's added thermal resistivity is typically off by a factor of 1.6, either way, where the mark was 1.5. The worst three are off by 2.5 to 3, and the conductivity itself typically by 22%. Of 21 pairs of their samples that differ clearly, 15 are in the right order. A twelfth impurity gave no result. No oxide is in that check. The change in the force constants is cut off beyond the nearest atoms, in every method alike. Against r²SCAN's own forces for a frozen sound wave, on ten dopants, that put the bonds' part of the scattering off by about 10% in the middle of the acoustic band, and by a typical factor of 1.5 (2.7 at worst) at the lowest frequencies tested, either way. Against published calculations of 12 defects, r²SCAN's added resistivity is within 40% for nine. For three shallow dopants it's about two to four times smaller than theirs, which we haven't explained."}, "results": {"r²SCAN": {"mean_conductivity_at_300_K_W_per_m_K": {"pure": 19.0, "1e17 per cm³": 19.0, "1e18 per cm³": 19.0, "1e19 per cm³": 18.9, "1e20 per cm³": 18.3, "1e21 per cm³": 14.9}, "defects_per_cm3_that_lower_it_by": {"a tenth": 3.2e+20, "half": "over 1e21"}, "with_1e20_defects_per_cm3": {"fall_at_300_K_percent": 3.7, "added_thermal_resistivity_at_300_K_m_K_per_kW": 2.0, "conductivity_at_300_K_with_part_of_the_scattering_W_per_m_K": {"the change of mass alone": 19.0, "the change of the bonds alone": 18.4}, "other_conductivities_W_per_m_K": {"along a, at 300 K": {"pure": 14.1, "with_defects": 13.7}, "along b, at 300 K": {"pure": 24.5, "with_defects": 23.4}, "across a and b, at 300 K": {"pure": 18.6, "with_defects": 17.9}, "at 200 K": {"pure": 32.5, "with_defects": 30.4}, "at 400 K": {"pure": 13.6, "with_defects": 13.2}, "at 600 K": {"pure": 8.71, "with_defects": 8.57}, "with boundaries that limit free paths to 20 nm, at 300 K": {"pure": 6.17, "with_defects": 5.91}, "with boundaries that limit free paths to 100 nm, at 300 K": {"pure": 10.2, "with_defects": 9.7}, "with boundaries that limit free paths to 1000 nm, at 300 K": {"pure": 15.0, "with_defects": 14.3}}, "below_which_half_of_the_heat_is_carried_by_relaxation_times_at_300_K": {"frequency_THz": {"pure": 2.3}, "free_path_nm": {"pure": 79}}, "mean_scattering_rates_of_phonons_at_300_K_per_ns": {"1 THz": {"by_the_defects": 0.06, "by_their_mass_alone": 0.0019, "by_their_bonds_alone": 0.058, "in_the_pure_crystal": 16}, "1.5 THz": {"by_the_defects": 0.31, "by_their_mass_alone": 0.01, "by_their_bonds_alone": 0.29, "in_the_pure_crystal": 36}, "2 THz": {"by_the_defects": 1.1, "by_their_mass_alone": 0.038, "by_their_bonds_alone": 1.0, "in_the_pure_crystal": 63}, "3 THz": {"by_the_defects": 4.4, "by_their_mass_alone": 0.19, "by_their_bonds_alone": 4.1, "in_the_pure_crystal": 130}, "4 THz": {"by_the_defects": 21, "by_their_mass_alone": 1.5, "by_their_bonds_alone": 20, "in_the_pure_crystal": 210}, "6 THz": {"by_the_defects": 49, "by_their_mass_alone": 2.7, "by_their_bonds_alone": 43, "in_the_pure_crystal": 320}}}, "lowest_resonance": {"frequency_THz": 5.4}, "the_guest's_neighbours": [{"to": "1 O", "distance_Å": 1.92, "stretching_constant_eV_per_Å2": 7.1}, {"to": "3 O", "distance_Å": 1.93, "stretching_constant_eV_per_Å2": 6.3}, {"to": "2 O", "distance_Å": 1.98, "stretching_constant_eV_per_Å2": 3.9}], "Ga's_neighbours_in_the_pure_crystal": [{"to": "3 O", "distance_Å": 1.95, "stretching_constant_eV_per_Å2": 6.1}, {"to": "1 O", "distance_Å": 2.01, "stretching_constant_eV_per_Å2": 3.3}, {"to": "2 O", "distance_Å": 2.08, "stretching_constant_eV_per_Å2": 1.2}], "principal_stiffnesses_against_moving_that_atom_alone_eV_per_Å2": {"Co": [25.1, 28.9, 29.2], "Ga in the pure crystal": [13.7, 18.4, 19.8]}}, "HSE06": {"mean_conductivity_at_300_K_W_per_m_K": {"pure": 16.4, "1e17 per cm³": 16.4, "1e18 per cm³": 16.4, "1e19 per cm³": 16.4, "1e20 per cm³": 15.9, "1e21 per cm³": 13.1}, "defects_per_cm3_that_lower_it_by": {"a tenth": 3.7e+20, "half": "over 1e21"}, "with_1e20_defects_per_cm3": {"fall_at_300_K_percent": 3.3, "added_thermal_resistivity_at_300_K_m_K_per_kW": 2.1, "conductivity_at_300_K_with_part_of_the_scattering_W_per_m_K": {"the change of mass alone": 16.4, "the change of the bonds alone": 15.9}, "other_conductivities_W_per_m_K": {"along a, at 300 K": {"pure": 12.1, "with_defects": 11.8}, "along b, at 300 K": {"pure": 20.9, "with_defects": 20.0}, "across a and b, at 300 K": {"pure": 16.3, "with_defects": 15.8}, "at 200 K": {"pure": 27.7, "with_defects": 26.2}, "at 400 K": {"pure": 11.8, "with_defects": 11.5}, "at 600 K": {"pure": 7.61, "with_defects": 7.51}, "with boundaries that limit free paths to 20 nm, at 300 K": {"pure": 5.65, "with_defects": 5.43}, "with boundaries that limit free paths to 100 nm, at 300 K": {"pure": 9.04, "with_defects": 8.65}, "with boundaries that limit free paths to 1000 nm, at 300 K": {"pure": 13.1, "with_defects": 12.5}}, "below_which_half_of_the_heat_is_carried_by_relaxation_times_at_300_K": {"frequency_THz": {"pure": 2.2}, "free_path_nm": {"pure": 74}}, "mean_scattering_rates_of_phonons_at_300_K_per_ns": {"1 THz": {"by_the_defects": 0.071, "by_their_mass_alone": 0.0019, "by_their_bonds_alone": 0.068, "in_the_pure_crystal": 21}, "1.5 THz": {"by_the_defects": 0.35, "by_their_mass_alone": 0.01, "by_their_bonds_alone": 0.33, "in_the_pure_crystal": 47}, "2 THz": {"by_the_defects": 1.2, "by_their_mass_alone": 0.038, "by_their_bonds_alone": 1.2, "in_the_pure_crystal": 82}, "3 THz": {"by_the_defects": 4.8, "by_their_mass_alone": 0.2, "by_their_bonds_alone": 4.5, "in_the_pure_crystal": 160}, "4 THz": {"by_the_defects": 22, "by_their_mass_alone": 1.8, "by_their_bonds_alone": 22, "in_the_pure_crystal": 280}, "6 THz": {"by_the_defects": 54, "by_their_mass_alone": 2.9, "by_their_bonds_alone": 47, "in_the_pure_crystal": 380}}}, "lowest_resonance": {"frequency_THz": 5.8}, "the_guest's_neighbours": [{"to": "3 O", "distance_Å": 1.92, "stretching_constant_eV_per_Å2": 6.5}, {"to": "1 O", "distance_Å": 1.92, "stretching_constant_eV_per_Å2": 6.0}, {"to": "2 O", "distance_Å": 1.97, "stretching_constant_eV_per_Å2": 3.7}], "Ga's_neighbours_in_the_pure_crystal": [{"to": "2 O", "distance_Å": 1.94, "stretching_constant_eV_per_Å2": 5.8}, {"to": "1 O", "distance_Å": 1.94, "stretching_constant_eV_per_Å2": 5.4}, {"to": "1 O", "distance_Å": 2.01, "stretching_constant_eV_per_Å2": 3.1}, {"to": "2 O", "distance_Å": 2.08, "stretching_constant_eV_per_Å2": 0.8}], "principal_stiffnesses_against_moving_that_atom_alone_eV_per_Å2": {"Co": [26.3, 29.7, 29.7], "Ga in the pure crystal": [13.3, 17.4, 19.4]}}, "PBEsol": {"mean_conductivity_at_300_K_W_per_m_K": {"pure": 17.2, "1e17 per cm³": 17.2, "1e18 per cm³": 17.2, "1e19 per cm³": 17.1, "1e20 per cm³": 16.5, "1e21 per cm³": 13.1}, "defects_per_cm3_that_lower_it_by": {"a tenth": 2.8e+20, "half": "over 1e21"}, "with_1e20_defects_per_cm3": {"fall_at_300_K_percent": 4.1, "added_thermal_resistivity_at_300_K_m_K_per_kW": 2.5, "conductivity_at_300_K_with_part_of_the_scattering_W_per_m_K": {"the change of mass alone": 17.2, "the change of the bonds alone": 16.6}, "other_conductivities_W_per_m_K": {"along a, at 300 K": {"pure": 12.5, "with_defects": 12.1}, "along b, at 300 K": {"pure": 22.4, "with_defects": 21.3}, "across a and b, at 300 K": {"pure": 16.8, "with_defects": 16.1}, "at 200 K": {"pure": 29.1, "with_defects": 27.1}, "at 400 K": {"pure": 12.3, "with_defects": 12.0}, "at 600 K": {"pure": 7.93, "with_defects": 7.79}, "with boundaries that limit free paths to 20 nm, at 300 K": {"pure": 5.83, "with_defects": 5.55}, "with boundaries that limit free paths to 100 nm, at 300 K": {"pure": 9.48, "with_defects": 8.98}, "with boundaries that limit free paths to 1000 nm, at 300 K": {"pure": 13.8, "with_defects": 13.1}}, "below_which_half_of_the_heat_is_carried_by_relaxation_times_at_300_K": {"frequency_THz": {"pure": 2.2}, "free_path_nm": {"pure": 72}}, "mean_scattering_rates_of_phonons_at_300_K_per_ns": {"1 THz": {"by_the_defects": 0.086, "by_their_mass_alone": 0.0022, "by_their_bonds_alone": 0.083, "in_the_pure_crystal": 18}, "1.5 THz": {"by_the_defects": 0.44, "by_their_mass_alone": 0.012, "by_their_bonds_alone": 0.42, "in_the_pure_crystal": 40}, "2 THz": {"by_the_defects": 1.7, "by_their_mass_alone": 0.046, "by_their_bonds_alone": 1.6, "in_the_pure_crystal": 70}, "3 THz": {"by_the_defects": 5.9, "by_their_mass_alone": 0.21, "by_their_bonds_alone": 5.7, "in_the_pure_crystal": 140}, "4 THz": {"by_the_defects": 25, "by_their_mass_alone": 1.7, "by_their_bonds_alone": 24, "in_the_pure_crystal": 230}, "6 THz": {"by_the_defects": 58, "by_their_mass_alone": 2.0, "by_their_bonds_alone": 53, "in_the_pure_crystal": 350}}}, "lowest_resonance": {"frequency_THz": 5.1}, "the_guest's_neighbours": [{"to": "1 O", "distance_Å": 1.91, "stretching_constant_eV_per_Å2": 7.2}, {"to": "3 O", "distance_Å": 1.92, "stretching_constant_eV_per_Å2": 6.4}, {"to": "2 O", "distance_Å": 1.96, "stretching_constant_eV_per_Å2": 4.4}], "Ga's_neighbours_in_the_pure_crystal": [{"to": "3 O", "distance_Å": 1.95, "stretching_constant_eV_per_Å2": 5.7}, {"to": "1 O", "distance_Å": 2.02, "stretching_constant_eV_per_Å2": 3.2}, {"to": "2 O", "distance_Å": 2.08, "stretching_constant_eV_per_Å2": 1.2}], "principal_stiffnesses_against_moving_that_atom_alone_eV_per_Å2": {"Co": [25.3, 29.5, 29.6], "Ga in the pure crystal": [12.6, 16.7, 18.4]}}}, "agreement": "At 300 K, 1e20 of these defects per cm³ lower the mean conductivity by 3.7% in r²SCAN, 3.3% in HSE06 and 4.1% in PBEsol. So the methods roughly agree on the added resistivity, whose largest value is 1.23 times the smallest. Beside that of the Ga that it replaces, the guest's mean stiffness is 60% higher in r²SCAN, 71% higher in HSE06 and 77% higher in PBEsol. In every method the change of the bonds alone scatters more than that of mass. The lowest resonance is at 5.4 THz in r²SCAN, 5.8 THz in HSE06 and 5.1 THz in PBEsol.", "structure": {"host": {"cell_in_Å": {"r²SCAN": {"a": 12.276, "b": 3.047, "c": 5.822, "β": 103.8}, "HSE06": {"a": 12.285, "b": 3.042, "c": 5.807, "β": 103.736}, "PBEsol": {"a": 12.273, "b": 3.049, "c": 5.811, "β": 103.733}}, "sites_in_r²SCAN": [["Ga", "4i", 0.0907, 0.0, 0.295], ["Ga", "4i", 0.3412, 0.0, 0.1853], ["O", "4i", 0.1647, 0.0, 0.6094], ["O", "4i", 0.1733, 0.0, 0.0629], ["O", "4i", 0.4963, 0.0, 0.7561]], "starting_structure": "a measured one from the Crystallography Open Database"}, "the_guest's_place_in_r²SCAN_as_fractions_of_the_cell": [0.338, 0.0, 0.17], "nearby_atoms_in_r²SCAN_in_Å_from_the_guest_with_x_along_a_and_y_in_the_plane_of_a_and_b": [["Co", 0.0, 0.0, 0.0], ["O", 1.87, 0.0, 0.42], ["O", -1.84, 0.0, -0.59], ["O", -0.35, -1.47, 1.2], ["O", -0.35, 1.47, 1.2], ["O", 0.18, -1.48, -1.29], ["O", 0.18, 1.48, -1.29], ["Ga", 0.01, 3.03, 0.09], ["Ga", 0.01, -3.03, 0.09], ["Ga", -1.71, -1.52, -2.0], ["Ga", -1.71, 1.52, -2.0], ["Ga", -3.18, 0.0, 0.72], ["Ga", 2.88, -1.51, 0.7], ["Ga", 2.88, 1.51, 0.7], ["Ga", 0.12, -1.5, 2.99], ["Ga", 0.12, 1.5, 2.99], ["Ga", 1.51, -1.51, -2.62], ["Ga", 1.51, 1.51, -2.62]]}, "notes": {"on all the methods": ["These values are for this defect alone, spread at random, with no clusters or precipitates. The higher concentrations may be far more than the crystal can dissolve.", "Spin–orbit coupling is left out.", "In r²SCAN, the added resistivity at 1e20 per cm³ changes by 3.1% without the finest mesh of wavevectors, by relaxation times, and by 8.8% if the second neighbours' own force constants come from the strain alone.", "One of the pure crystal's shear moduli can be found from its long waves in two ways, which elasticity requires to agree. As speeds of sound, they differ by 8% in r²SCAN, probably from errors in the supercell's most distant force constants. ", "The pure crystal's own force constants and scattering rates were calculated once beforehand, in 1,291 core-hours, which the runs below leave out."]}, "run_times": ["r²SCAN relaxation in VASP (90 atoms): 1,074 s on 16 vCPUs (Intel Xeon).", "r²SCAN force constants in VASP, 5 runs (90 atoms): 1,748 to 2,989 s each on 16 vCPUs (AMD EPYC).", "the change in the force constants, and the supercell's stability, 4 runs: 1 to 2 s each on 4 vCPUs (AMD EPYC, Intel Xeon).", "r²SCAN relaxation in VASP (160 atoms): 1,391 s on 32 vCPUs (AMD EPYC).", "r²SCAN force constants in VASP, 5 runs (160 atoms): 2,255 to 3,692 s each on 32 vCPUs (AMD EPYC).", "the T-matrix, and the Boltzmann equation in phono3py, 3 runs: 112 to 195 s each on 16 vCPUs (AMD EPYC, Intel Xeon).", "the scattering's phase shifts, for any resonances, 3 runs: 67 to 84 s each on 16 vCPUs (AMD EPYC).", "HSE06 relaxation in VASP (90 atoms): 1,525 s on 32 vCPUs (AMD EPYC).", "HSE06 force constants in VASP, 5 runs (90 atoms): 2,296 to 3,228 s each on 32 vCPUs (AMD EPYC, Intel Xeon).", "PBEsol relaxation in VASP (90 atoms): 301 s on 16 vCPUs (Intel Xeon).", "PBEsol force constants in VASP (90 atoms): 2,740 s on 16 vCPUs (AMD EPYC)."]}